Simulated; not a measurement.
{"formula": "AgGe4Te5", "space_group": "I4/mmm", "property": "orbital make-up of the electronic states", "method": {"name": "r²SCAN+rVV10, with Löwdin's projections of the states", "program": "our DFT code", "known_error": "In our tests on 61 crystals, our DFT code and VASP agreed within 0.05 eV on a centre and 1 point on a share nine times in ten, but another choice of orbitals often changes a share by 10 to 60% of itself, and typically moves a centre by 0.1 eV, or by 0.3 for an early metal's d and 0.7 for a metal's p."}, "notes": ["Our DFT code projects the states on free atoms' orbitals, made orthogonal by Löwdin's method, and our own script averages over energy, so counts and shares are approximate.", "A shell's centre is the mean energy of the middle 80% of its filled states, over all its element's atoms, and its marks are the means around their 10% and 90% points. Its count includes its share of the bonds, so a formally empty shell has one too.", "Energies are from the Fermi level, and states are counted down to −12 eV, or −17 for Ge 4s, Ge 4p, Te 5s and Te 5p. A shell may have gaps between its marks, so its centre is a mean and needn't be a level. Weight in a distant band can pull a mark far out, and the centre too.", "Densities of states are of both spins, and are converged to about 5%, except beside narrow peaks and in dips. Those at the Fermi level are averaged over about 0.1 eV, so beside a steep edge they take in its tail.", "The rest of the states lies in shells that aren't named, such as most elements' outer s, or in no orbital, as between the atoms. Most metals' empty p shells aren't projected on, so their neighbours' counts and shares take in part of that weight.", "These states are calculated without spin–orbit coupling, which would split Te 5p."], "structure": {"cell": {"a": 4.152, "c": 29.661}, "sites": [["Ag", "2a", 0, 0, 0], ["Ge", "4e", 0, 0, 0.1983], ["Ge", "4e", 0, 0, 0.4004], ["Te", "2b", 0, 0, 0.5], ["Te", "4e", 0, 0, 0.1009], ["Te", "4e", 0, 0, 0.3002]], "relaxed_in": "r²SCAN+rVV10", "starting_structure": "a calculated one from the Alexandria database"}, "values": {"filled_shells": {"Ag 4d": {"electrons_per_atom": 9.8, "centre_eV": -4.34, "lower_mark_eV": -5.0, "upper_mark_eV": -3.1}, "Ge 4s": {"electrons_per_atom": 1.8, "centre_eV": -7.54, "lower_mark_eV": -11.4, "upper_mark_eV": -1.4}, "Ge 4p": {"electrons_per_atom": 2.2, "centre_eV": null, "lower_mark_eV": null, "upper_mark_eV": -1.2}, "Te 5s": {"electrons_per_atom": 1.8, "centre_eV": -11.36, "lower_mark_eV": -12.8, "upper_mark_eV": -6.3}, "Te 5p": {"electrons_per_atom": 4.2, "centre_eV": -2.99, "lower_mark_eV": -6.9, "upper_mark_eV": -0.7}}, "states_at_the_fermi_level_per_eV_per_atom": 0.31, "mean_states_per_eV_per_atom_in_ranges_from_the_fermi_level": {"−1.5 to 0 eV": 0.51, "−0.3 to 0 eV": 0.36, "0 to 0.3 eV": 0.28, "0 to 1.5 eV": 0.3}, "shares_at_the_fermi_level_percent": {"Te 5p": 62, "Ge 4p": 13, "Ge 4s": 13, "Ag 4d": 6, "Te 5s": 2, "the rest": 3}, "states_at_the_fermi_level_per_eV_per_atom_of_its_element": {"Ag 4d": 0.18, "Ge 4s": 0.1, "Ge 4p": 0.1, "Te 5s": 0.012, "Te 5p": 0.38}}, "ground_state": {"method": "r²SCAN+rVV10", "program": "our DFT code", "energy_above_hull_meV_per_atom": 40, "magnetic_order": "none"}, "notes_on_the_results": {"notes": ["Part of Ge 4p lies far down, among the s bands, which pull its lower mark down to −11.0 eV, and can pull its centre too, which comes out at −4.01 eV, so neither is given as a value.", "Within 1.5 eV of the Fermi level the density of states, per eV and atom and averaged over about 0.1 eV, is highest (0.65) at the lower end of that range. Within 1.5 eV of the Fermi level it is lowest (0.028) at +0.55 eV."]}, "run_times": {"this_property": ["Our DFT code, r²SCAN+rVV10 single point with density of states (10 atoms, 9×9×9 k-mesh, 16×16×16 k-mesh for the density of states): 72 s on 16 vCPUs (Intel Xeon)."]}}